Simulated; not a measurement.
{"material": "amorphous Hf₅₇Al₄₃ oxynitride with 18% N", "nominal_atomic_percent": {"Al": 16.3, "Hf": 21.61, "N": 11.18, "O": 50.91}, "how_its_cells_were_made": "The learned potential PET-MAD-S 1.6 cooled 6 melts of about 100 atoms (starting temperature 4300 to 4500 K) at 94 to 99 K/ps, with its pressure corrected to DFT's, to 45% of their starting temperature, and then to 300 K in a few ps. VASP, in r²SCAN+rVV10 without spin, then relaxed each glass's atoms and volume at 0 K. Springs kept the hot anions from pairing. So fast a quench leaves more disorder than a real glass has, and the composition may really crystallise or unmix.", "cell": "Number 5 of 6. One cell's values scatter about the glass's.", "atoms_in_the_cell": {"Al": 17, "Hf": 21, "N": 11, "O": 51}, "structure": {"method": "A learned potential's quench, last relaxed in r²SCAN+rVV10 by our DFT code.", "cubic_cell_side_angstrom": 10.539, "positions_angstrom": {"Al": [[2.09, 1.41, 2.87], [1.63, 9.67, 8.42], [0.39, 8.1, 5.76], [4.45, 7.58, 3.03], [7.95, 6.46, 8.67], [6.96, 6.21, 3.39], [2.29, 7.21, 4.37], [9.57, 3.89, 4.35], [1.73, 4.57, 2.96], [1.82, 4.88, 6.1], [6.28, 7.41, 0.5], [1.87, 7.68, 1.32], [3.7, 0.92, 8.94], [7.3, 4.03, 6.96], [6.17, 4.57, 0.08], [0.41, 6.7, 8.08], [8.86, 2.84, 10.02]], "Hf": [[7.92, 10.4, 0.73], [9.17, 0.64, 4.82], [1.67, 1.63, 5.83], [5.72, 1.24, 6.66], [0.54, 0.22, 0.39], [4.07, 9.96, 0.7], [5.33, 0.22, 3.49], [3.59, 6.85, 9.04], [7.48, 8.64, 5.67], [3.82, 9.29, 6.33], [4.37, 3.58, 4.52], [9.21, 5.71, 1.52], [3.57, 2.84, 1.08], [1.03, 4.26, 9.99], [7.13, 2.81, 2.37], [5.36, 6.28, 6.11], [3.6, 3.88, 8.11], [9.18, 10.01, 7.73], [10.03, 3.25, 7.29], [9.94, 8.58, 2.69], [6.33, 9.16, 8.71]], "N": [[4.9, 10.36, 7.95], [10.26, 1.35, 6.54], [7.46, 6.04, 0.01], [4.36, 0.55, 5.3], [2.82, 3.07, 3.24], [9.47, 9.16, 5.45], [2.46, 10.4, 9.93], [8.03, 8.21, 7.87], [7.55, 0.33, 6.21], [3.66, 5.72, 7.12], [6.13, 9.25, 0.33]], "O": [[5.83, 3.38, 6.26], [5.49, 7.36, 9.35], [0.35, 8.47, 7.68], [1.41, 4.12, 7.76], [0.78, 6.36, 6.38], [4.58, 2.23, 8.09], [4.3, 9.23, 2.58], [7.21, 6.75, 5.05], [3.04, 3.25, 6.08], [0.54, 7.52, 4.01], [5.75, 2.36, 3.78], [8.14, 3.14, 8.25], [9.77, 4.19, 0.4], [3.27, 7.91, 0.27], [2.81, 7.03, 2.66], [6.74, 0.87, 2.07], [7.31, 3.2, 0.31], [2.12, 4.55, 1.19], [6.79, 5.6, 7.54], [5.3, 3.82, 1.55], [1.09, 0.79, 4.16], [7.83, 4.75, 2.86], [9.47, 9.2, 0.68], [2.93, 8.41, 8.03], [10.46, 2.71, 9.17], [6.47, 9.27, 4.07], [7.79, 0.05, 9.17], [2.06, 8.67, 5.49], [4.14, 7.57, 4.79], [9.1, 10.35, 2.92], [0.57, 3.59, 5.42], [8.68, 4.14, 5.88], [3.69, 0.92, 2.21], [5.78, 6.86, 2.16], [5.35, 5.29, 4.25], [8.75, 2.42, 3.74], [2.38, 5.4, 4.48], [1.39, 1.77, 1.32], [1.61, 6.18, 9.33], [4.66, 4.82, 9.64], [9.2, 1.39, 0.49], [9.58, 5.73, 8.51], [5.6, 8.21, 6.73], [0.09, 10.49, 9.0], [0.26, 6.91, 1.28], [2.64, 3.01, 9.73], [1.26, 9.32, 1.77], [10.47, 4.72, 3.06], [4.53, 1.31, 10.51], [8.38, 7.26, 2.66], [2.34, 0.32, 7.23]]}}, "density": {"method": "The volume that VASP's r²SCAN+rVV10 gave after the learned potential's quench.", "known_error": "It was 4% from the measured density (root mean square) in 45 oxide glasses and dense films.", "g_per_cm3": 7.34}, "thermal_conductivity": {"method": "Calculated by the harmonic theory of Allen and Feldman, in r²SCAN+rVV10 without spin, by our plane-wave PAW DFT code. That relaxed the cell's atoms again at its volume, to 0.003 eV/Å, and found its force constants by perturbation theory, at 500 eV and Γ. They were interpolated to 4×4×4 wavevectors, with the long-ranged forces of the Born charges. A mode's diffusivity sums its couplings to the others by the heat flux, and we gave that sum's delta function a Gaussian's standard deviation of 1.3 meV, which is four spacings of the lower half of the modes. The modes have Bose–Einstein statistics, and the structure is frozen at every temperature. Anharmonicity, the long free paths of sound waves, any electrons' heat and a film's interfaces are left out.", "known_error": "It usually reads low, and it failed its check on films. For about 55 bulk oxide glasses at room temperature, it gave a median 0.8 of the measured value, and 0.65 to 1.1 for eight in ten. About a quarter of those were measured as diffusivities, which we multiplied by our own heat capacities. For 19 oxide and nitride films the median was 0.8 too, but that range was 0.5 to 1.6, and it predicted the changes between one laboratory's films no better than assuming none. In–Zn and In–Ga–Zn oxides read 0.45 to 0.75, and no oxide of Hf or Zr could be checked. Other temperatures are nearly unchecked, and the cold values can be much lower still, as Si₃N₄'s was at 100 K.", "at_300_k_w_per_m_k": 0.845, "along_x_y_and_z_at_300_k_w_per_m_k": [0.881, 0.757, 0.896], "by_temperature_w_per_m_k": {"100 K": 0.356, "150 K": 0.522, "200 K": 0.659, "250 K": 0.765, "300 K": 0.845, "400 K": 0.949, "500 K": 1.01, "600 K": 1.05}}, "dielectric_response": {"method": "Perturbation theory in r²SCAN+rVV10 by our DFT code, on a shifted 2×2×2 mesh, with the ions' part from the harmonic modes at Γ. One soft mode can dominate that part in a cell.", "known_error": "These weren't themselves checked against measurements. In 356 oxide cells both constants were a median 2% above those of a method in VASP, whose static constant erred by about 25% against measured oxides. That one was 1.6 to 1.8 times too high for five of nine films with much La or Zr, and only 0.4 to 0.6 of the four highest measured constants, those of Nb₂O₅, SrTa₂O₆, LaLuO₃ and a bismuth borate.", "electronic_dielectric_constant": 4.27, "static_dielectric_constant": 17.0, "mean_born_charges_e": {"Al": 2.97, "Hf": 4.67, "N": -2.83, "O": -2.3}}, "run_times": ["r²SCAN+rVV10 relaxation, perturbation theory with a field and Allen–Feldman sums in our DFT code (100 atoms): 422 s on 16 vCPUs (AMD EPYC)."]}